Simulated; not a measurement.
{"title": "Selective deposition: the packing of a layer of BuCN [pentanenitrile] on bare Cu(111)", "series": [{"series": "Selective deposition: a layer of BuCN [pentanenitrile] on each surface", "what_changes": "the surface"}, {"series": "Selective deposition: a layer of each inhibitor on bare Cu(111)", "what_changes": "the inhibitor"}], "layer": "a layer of C₅H₈N from BuCN, held by N–Cu bonds", "equation": "BuCN → C₅H₈N* + ½ H₂", "notation": "A star marks what is bound to the surface.", "method": {"slab": "The slab was cut from the bulk crystal, with 4 atomic layers. The lowest 2 are held at the bulk's places. Its pattern was then repeated in a wider cell. For this record DFT relaxed all but the 54 held atoms of the slab's 108 (Cu₁₀₈), in a periodic cell of 13.08 by 13.08 Å at 120° (1.48 nm²) that is 27.5 Å high.", "dft": "Plane-wave PAW DFT, with a cutoff of 510 eV (around which the plane waves fade out), a 2×2 mesh of k-points shifted from Γ by 0.5 and 0.5 of a step, Gaussian smearing of 0.2 eV and a dipole correction. Each gas is one molecule in a box, at the same cutoff. Structures were converged on r²SCAN+rVV10's own forces, nearly always to 0.04 eV/Å, and to 0.1 unless a doubt says otherwise, by our optimiser, in which a learned potential only chooses the next point. Each energy is then a single point with a search for lower electronic states, magnetic ones included. The values in optB88-vdW, rev-vdW-DF2 and RPBE are such single points on r²SCAN+rVV10's structures, and not those methods' own minima or saddles. RPBE has no dispersion term, so can put a state that dispersion binds, as it does a large adsorbed molecule, far too high.", "form": "Its form is the product of a first reaction on the clean face: scission of one of its C–H bonds. The hydrogen that it leaves on the face is taken to go as H₂, with no barrier calculated. The fragment may well go on to lose more, which this layer leaves out.", "search": "Molecules were added one at a time, from 981 starts in all, which the potential PET-MAD (PET-MAD-S 1.6, learned from r²SCAN without spin), with D3(BJ) added, relaxed and ranked. The molecules could change their sites, and evenly spaced starts were tried too. The best were also annealed from 450 K with a second learned potential. At each listed coverage DFT took a few steps from the best few of each search, and relaxed the lowest. A lower packing may exist."}, "known_errors": ["This method's transition states missed our check against measurements: r²SCAN+rVV10 put 18 of 19, mostly of small molecules on silicon and metals, lower against the gas than experiments do, and was off by 0.38 eV on average (76% of their mean size, or 3.7 decades in a rate at 250 °C), and rev-vdW-DF2 by 0.30 eV (59%). A second check judged r²SCAN+rVV10's mean errors by pass marks that we fixed beforehand. Its measurements are mostly of small molecules, and its desorptions mostly of weakly bound ones, near 200 K. The 55 free-energy barriers to desorption from metals were 22% off, mostly too high, which passes, but is no better than guessing one value for all (rev-vdW-DF2 was 30% off, mostly too low, and misses). Without Au and Ag r²SCAN+rVV10's error is 32%, which would miss. The 31 on bare oxides and graphite were 18% off, which passes (rev-vdW-DF2 was 29% off, and misses). The 20 prefactors of desorption were 1.5 decades off, mostly too high, which only just passes, but is no better than guessing one value for all. The 16 free-energy barriers to a first reaction on metals were 26% off, mostly too low, which misses (rev-vdW-DF2 was 26% off, mostly too low, and misses). The 14 free-energy barriers to a layer's decomposition on metals were 51% off, mostly too high, which misses, and is no better than guessing one value for all (rev-vdW-DF2 was 50% off, and misses). The worst was four times too high, in a perfect layer that left its fragments no free site, and 3 more layers gave no value. The 10 chances that a precursor reacts at a collision were 4.2 decades off, too high in 8, which misses, and is no better than guessing one value for all (rev-vdW-DF2 was 4.0 decades off, too high in 8, and misses). About half of those references are our estimates from the dose that saturates a face, whereas the calculation is for its best site. The 12 chances that H₂ or CH₄ reacts at a collision with a metal were 1.6 decades off, too high in 12, which passes (rev-vdW-DF2 was 1.0 decades off, too high in 10, and passes). The 43 full layers' densities were 27% off, which misses. On metals the outcome was right for 42 of 43 molecules that react on heating, and 18 of 27 that leave whole, which misses. Another 5 of its slowest cases hadn't ended. No rate was checked for a precursor of Mo, Ru or Hf, on a native oxide, or for any precursor on a layer.", "Of 30 random early layers that were searched again, twice as hard and from another seed, 28 (nine on conductors) were compared in r²SCAN+rVV10, as the other two had since been given another form. The full layer's count changed in 10 (36%), by one molecule in seven and by two in three, so its density is rough. At the same coverage the mean energy of adding moved by 0.05 eV on average (4% of its mean size), either way. The first molecule's moved by over 0.1 eV in five, and by 0.69 eV (32%) at most.", "Every molecule takes one form, that of the first on the clean face, and counts only if it lies about as close to the face as that. Later reactions, such as further bonds to the face or cross-links, are left out, as are the barriers to adding each molecule. The cell holds a whole number of molecules, so the density comes in steps of 0.67 per nm². A real layer has disorder and gaps that so small a cell can't show.", "Energies are electronic ones, extrapolated to no smearing, with no zero-point, thermal or entropy terms and no spin–orbit coupling. They hold for this slab and coverage, and the slab's size wasn't varied for this case.", "These are calculated steps on ideal slabs, and no forecast of whether or where a film grows, even where the methods agree. A rule that we built on such steps called 22 of 50 published cases of selective deposition rightly (44%), where always saying “no selectivity” gets 25."], "coverages": {"about": "An energy of adding is the equation's, for each molecule that was added since the row before, and is negative where that is favourable. Heights are those of each molecule's top atom above the clean face's four highest heavy atoms. The hidden share and the widest opening (a circle's diameter) are of the molecules' van der Waals spheres, seen from straight above. The spacing is the mean distance to the nearest molecule's foot. Charges are Bader's, for each molecule's largest fragment. All but the energies are r²SCAN+rVV10's.", "in_order": [{"molecules": 0, "per_nm2": 0.0, "dipole_e_Å": 0.01, "work_function_eV": 4.95}, {"molecules": 1, "per_nm2": 0.7, "energy_of_adding_eV": {"r²SCAN+rVV10": -0.04, "rev-vdW-DF2": 0.28, "optB88-vdW": 0.23, "RPBE": 1.43}, "bonds_to_the_face": {"N–Cu": {"for_each_molecule": 3.0, "mean_Å": 2.03}}, "heights_Å": [4.5], "spacing_Å": 13.1, "hidden_share": 0.21, "widest_opening_Å": 8.5, "charge_e": -0.57, "dipole_e_Å": 0.38, "work_function_eV": 4.49}, {"molecules": 2, "per_nm2": 1.3, "bonds_to_the_face": {"N–Cu": {"for_each_molecule": 3.0, "mean_Å": 2.03}}, "heights_Å": [4.5, 5.0], "spacing_Å": 7.5, "hidden_share": 0.39, "widest_opening_Å": 8.2, "charge_e": -0.58, "dipole_e_Å": 0.67, "work_function_eV": 4.14}, {"molecules": 3, "per_nm2": 2.0, "bonds_to_the_face": {"N–Cu": {"for_each_molecule": 2.3, "mean_Å": 2.03}, "C–Cu": {"for_each_molecule": 0.3, "mean_Å": 2.15}}, "heights_Å": [4.5, 4.7, 5.2], "spacing_Å": 4.3, "hidden_share": 0.62, "widest_opening_Å": 5.8, "charge_e": -0.55, "dipole_e_Å": 0.8, "work_function_eV": 4.0}, {"molecules": 4, "per_nm2": 2.7, "bonds_to_the_face": {"N–Cu": {"for_each_molecule": 3.0, "mean_Å": 2.05}}, "heights_Å": [4.4, 5.1, 5.1, 5.1], "spacing_Å": 4.3, "hidden_share": 0.76, "widest_opening_Å": 4.2, "charge_e": -0.59, "dipole_e_Å": 0.94, "work_function_eV": 3.82}, {"molecules": 5, "per_nm2": 3.4, "bonds_to_the_face": {"N–Cu": {"for_each_molecule": 2.6, "mean_Å": 2.04}, "C–Cu": {"for_each_molecule": 0.2, "mean_Å": 2.15}}, "heights_Å": [4.5, 5.1, 5.1, 5.2, 6.5], "spacing_Å": 3.9, "hidden_share": 0.9, "widest_opening_Å": 1.4, "charge_e": -0.56, "dipole_e_Å": 1.0, "work_function_eV": 3.75}, {"molecules": 6, "per_nm2": 4.0, "bonds_to_the_face": {"N–Cu": {"for_each_molecule": 2.7, "mean_Å": 2.04}, "C–Cu": {"for_each_molecule": 0.2, "mean_Å": 2.13}}, "heights_Å": [5.2, 5.2, 5.3, 6.3, 7.1, 7.7], "spacing_Å": 4.2, "hidden_share": 0.94, "widest_opening_Å": 0.9, "charge_e": -0.57, "dipole_e_Å": 1.01, "work_function_eV": 3.71}, {"molecules": 7, "per_nm2": 4.7, "bonds_to_the_face": {"N–Cu": {"for_each_molecule": 2.7, "mean_Å": 2.05}, "C–Cu": {"for_each_molecule": 0.1, "mean_Å": 2.13}}, "heights_Å": [4.5, 5.1, 7.2, 7.7, 7.9, 8.2, 8.3], "spacing_Å": 3.7, "hidden_share": 0.94, "widest_opening_Å": 1.6, "charge_e": -0.57, "dipole_e_Å": 1.11, "work_function_eV": 3.59}, {"molecules": 8, "per_nm2": 5.4, "bonds_to_the_face": {"N–Cu": {"for_each_molecule": 2.5, "mean_Å": 2.03}, "C–Cu": {"for_each_molecule": 0.1, "mean_Å": 2.08}}, "heights_Å": [4.6, 5.2, 7.4, 7.6, 8.1, 8.2, 8.3, 8.3], "spacing_Å": 3.6, "hidden_share": 0.99, "widest_opening_Å": 0.6, "charge_e": -0.56, "dipole_e_Å": 1.11, "work_function_eV": 3.58}, {"molecules": 9, "per_nm2": 6.1, "is": "the full layer", "bonds_to_the_face": {"N–Cu": {"for_each_molecule": 3.0, "mean_Å": 2.05}}, "heights_Å": [8.1, 8.1, 8.1, 8.2, 8.2, 8.2, 8.3, 8.3, 8.3], "spacing_Å": 3.7, "hidden_share": 1.0, "widest_opening_Å": 0.0, "charge_e": -0.58, "dipole_e_Å": 1.11, "work_function_eV": 3.58}, {"molecules": 10, "per_nm2": 6.7, "is": "one more than the full layer", "bonds_to_the_face": {"N–Cu": {"for_each_molecule": 2.4, "mean_Å": 2.02}, "C–Cu": {"for_each_molecule": 0.1, "mean_Å": 2.1}}, "heights_Å": [4.8, 8.1, 8.1, 8.2, 8.2, 8.2, 8.2, 8.3, 8.5, 8.6], "spacing_Å": 3.3, "hidden_share": 1.0, "widest_opening_Å": 0.1, "charge_e": -0.56, "dipole_e_Å": 1.05, "work_function_eV": 3.65}]}, "full_layer": {"criterion": "By our own criterion the layer is full once further molecules would each gain over 0.5 eV less than the first, on average. That is the least limit that we use.", "molecules": 9, "per_nm2": 6.1, "count_by_each_method_among_the_listed_coverages": {"r²SCAN+rVV10": 9, "rev-vdW-DF2": 9, "optB88-vdW": 9, "RPBE": 9}}, "values": [{"quantity": "the energy of adding the first molecule", "eV": {"r²SCAN+rVV10": -0.04, "rev-vdW-DF2": 0.28, "optB88-vdW": 0.23, "RPBE": 1.43}, "agreement": "The slab's 3 methods with dispersion disagree on the sign, and span 0.32 eV, or 800% of r²SCAN+rVV10's value. RPBE, without dispersion, has the opposite sign to r²SCAN+rVV10."}, {"quantity": "the mean energy of adding a molecule, up to the full layer", "eV": {"r²SCAN+rVV10": 0.01, "rev-vdW-DF2": 0.23, "optB88-vdW": 0.09, "RPBE": 1.5}, "agreement": "The slab's 3 methods with dispersion agree on the sign, and span 0.22 eV."}], "notes": ["On a 3×3 mesh of k-points, r²SCAN+rVV10 moves the first molecule's energy by -0.02 eV.", "On a 3×3 mesh of k-points, r²SCAN+rVV10 moves the full layer's mean energy by -0.01 eV."], "structure": {"about": "The full layer as r²SCAN+rVV10 relaxed it, in Å, without the hydrogens on carbon. The vacuum lies along +z.", "cell_in_the_plane": [[13.08, 0.0], [-6.54, 11.33]], "molecules": ["C 8.24 2.25 19.49; C 7.49 1.60 18.34; C 8.39 1.36 17.12; C 7.71 0.67 15.98; C 7.87 1.03 14.72; N 8.03 1.38 13.56", "C 12.60 2.25 19.49; C 11.85 1.60 18.34; C 12.75 1.36 17.12; C 12.07 0.67 15.98; C 12.23 1.03 14.72; N 12.39 1.38 13.56", "C 3.88 2.25 19.49; C 3.13 1.60 18.34; C 4.03 1.36 17.12; C 3.35 0.67 15.98; C 3.51 1.03 14.72; N 3.67 1.38 13.56", "C 11.78 5.98 19.33; C 10.95 5.34 18.23; C 11.72 5.11 16.93; C 10.92 4.37 15.90; C 10.58 4.83 14.71; N 10.30 5.21 13.59", "C 6.85 9.79 19.54; C 6.06 9.19 18.39; C 6.91 8.96 17.14; C 6.15 8.28 16.04; C 6.34 8.52 14.76; N 6.51 8.71 13.57", "C 2.49 9.79 19.54; C 1.70 9.19 18.39; C 2.55 8.96 17.14; C 1.79 8.28 16.04; C 1.98 8.52 14.76; N 2.14 8.71 13.57", "C 7.42 5.98 19.33; C 6.59 5.35 18.23; C 7.36 5.11 16.93; C 6.56 4.37 15.90; C 6.22 4.84 14.71; N 5.94 5.21 13.59", "C 4.67 -1.54 19.54; C 3.88 -2.14 18.39; C 4.73 -2.37 17.15; C 3.97 -3.05 16.04; C 4.16 -2.81 14.76; N 4.33 -2.62 13.57", "C 3.06 5.98 19.33; C 2.23 5.34 18.23; C 3.00 5.11 16.93; C 2.20 4.37 15.90; C 1.86 4.84 14.71; N 1.58 5.21 13.59"], "atoms_of_the_face_that_they_are_bonded_to": "Cu -1.42 5.04 12.11; Cu -1.47 2.54 12.17; Cu 0.73 3.77 12.12; Cu 2.94 5.04 12.11; Cu 0.73 1.25 12.16; Cu 2.89 2.54 12.17; Cu 5.09 3.77 12.12; Cu 7.30 5.04 12.11; Cu -5.82 10.08 12.16; Cu 2.87 -0.02 12.13; Cu 5.09 1.25 12.16; Cu 7.25 2.54 12.17; Cu 9.45 3.77 12.12; Cu -3.63 8.84 12.14; Cu -1.46 10.08 12.16; Cu 7.23 -0.02 12.13; Cu 9.45 1.25 12.16; Cu -3.65 6.31 12.20; Cu -1.41 7.56 12.13; Cu 0.73 8.84 12.14; Cu 2.91 10.08 12.16; Cu 11.59 -0.02 12.13; Cu 0.71 6.31 12.20; Cu 2.95 7.56 12.13; Cu 5.09 8.84 12.14; Cu 5.07 6.31 12.20; Cu 7.31 7.56 12.13"}, "notes_on_the_results": {"doubts": ["By r²SCAN+rVV10 this form wouldn't be taken up in 100 s at 100 Pa and then stay for a second, between 100 and 300 °C, so the layer may not form.", "At 200 °C, with the inhibitor at 100 Pa and what it gives off at 0.1 Pa, this layer's free energy is about 4.0 eV a cell above that of the clean face, by r²SCAN+rVV10 and a lone molecule's thermal terms. So it would fill only with more of the inhibitor, or less of that gas."]}, "run_times": ["search for a layer's packing with the learned potential PET-MAD and D3(BJ), 11 runs (122 to 262 atoms): 451 to 2,339 s each on 32 vCPUs (AMD EPYC, Intel Xeon).", "r²SCAN+rVV10 relaxation, with the learned potential PET-MAD choosing the steps, 3 runs (108 to 220 atoms): 111 to 378 s each on 16 vCPUs (AMD EPYC, Intel Xeon).", "r²SCAN+rVV10 single point, with a search for lower electronic states, 13 runs (108 to 248 atoms): 893 to 3,119 s each on 16 vCPUs (AMD EPYC, Intel Xeon).", "anneals by molecular dynamics, and relaxations with a learned potential, and not DFT, 10 runs (122 to 248 atoms): 150 to 311 s each on one shared H100.", "r²SCAN+rVV10 start of a relaxation, with the learned potential PET-MAD choosing the steps, 50 runs (122 to 248 atoms): 133 to 1,128 s each on 16 vCPUs (AMD EPYC, Intel Xeon).", "r²SCAN+rVV10 relaxation of a molecule in the DFT code, with the learned potential PET-MAD choosing the steps, 2 runs (2 to 15 atoms): 13 to 68 s each on 8 vCPUs (AMD EPYC, Intel Xeon).", "r²SCAN+rVV10 single point of a molecule in the DFT code, with a search for lower electronic states, 2 runs (2 to 15 atoms): 14 to 76 s each on 8 vCPUs (AMD EPYC, Intel Xeon).", "search for a layer's weakest molecule with the learned potential PET-MAD and D3(BJ) (234 atoms): 111 s on 16 vCPUs (AMD EPYC).", "rev-vdW-DF2 single point, with a search for lower electronic states, 12 runs (108 to 248 atoms): 408 to 1,903 s each on 16 vCPUs (AMD EPYC, Intel Xeon).", "optB88-vdW single point, with a search for lower electronic states, 12 runs (108 to 248 atoms): 437 to 1,185 s each on 16 vCPUs (AMD EPYC, Intel Xeon).", "RPBE single point, with a search for lower electronic states, 12 runs (108 to 248 atoms): 492 to 1,845 s each on 16 vCPUs (AMD EPYC, Intel Xeon).", "rev-vdW-DF2 single point of a molecule in the DFT code, with a search for lower electronic states, 2 runs (2 to 15 atoms): 14 to 26 s each on 8 vCPUs (AMD EPYC).", "optB88-vdW single point of a molecule in the DFT code, with a search for lower electronic states, 2 runs (2 to 15 atoms): 14 to 26 s each on 8 vCPUs (AMD EPYC).", "RPBE single point of a molecule in the DFT code, with a search for lower electronic states, 2 runs (2 to 15 atoms): 7 to 15 s each on 8 vCPUs (AMD EPYC).", "r²SCAN+rVV10 single point, with a search for lower electronic states, 3 runs (108 to 234 atoms): 876 to 2,111 s each on 32 vCPUs (AMD EPYC, Intel Xeon)."]}